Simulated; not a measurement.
{"formula": "Ag2MgSiS4", "space_group": "I-4", "property": "surface energy and band edges", "of": {"face": "(1 1 0)", "terminations": ["AgSiS2, with S at 1.75 Å beneath it as cut", "S, with AgMg at 0.27 Å beneath it as cut"]}, "method": {"name": "r²SCAN on a slab", "program": "dft"}, "notes": ["The cut breaks 4.7 Ag–S (2.54 to 2.60 Å), 2.3 Mg–S (2.44 Å) and 2.3 Si–S (2.14 Å) bonds per nm², for the two new faces together.", "The slab's two sides differ, so its energy and stress are their means, and any pair of numbers is in the order of the terminations.", "The slab is bare and stoichiometric. A learned potential (PET-OMat) chose its cut.", "The remaining notes are on the crystal's structure and ground state.", "r²SCAN puts Cu's and Ag's filled d levels too high, so such a compound's gap is typically 0.6 to 1.1 eV too narrow, and can close."], "caution": "Some of these results are doubtful; see the notes after them.", "structure": {"cell": {"a": 5.714, "c": 10.617}, "sites": [["Ag", "2a", 0, 0, 0], ["Ag", "2c", 0, 0.5, 0.25], ["Mg", "2b", 0, 0, 0.5], ["Si", "2d", 0, 0.5, 0.75], ["S", "8g", 0.2088, 0.276, 0.6348]], "relaxed_in": "r²SCAN", "starting_structure": "a calculated one from the Alexandria database", "slab": {"atoms": 40, "thickness_A": 20.2, "surface_cell": {"a": 6.67, "b": 6.67, "gamma": 105.5}}}, "values": {"mean_surface_energy_J_per_m2": null, "ionisation_energy_eV": null, "electron_affinity_eV": null}, "ground_state": {"method": "r²SCAN", "program": "dft", "energy_above_hull_meV_per_atom": 6, "magnetic_order": "none"}, "notes_on_the_results": {"notes": ["As cut, the slab has an electric field inside, from a polar cut or from charge that passes between its sides, and it wasn't relaxed. Another termination of this face needn't have one. Such a field tilts a slab's levels, and makes its energy depend on its thickness. So its figures are unreliable, and none is given as a value."], "on_the_method": {"known_error": "None applies, since it gives no value."}}, "run_times": {"this_property": ["The learned potential PET-OMat, first guess at the structure, which DFT may not use (8 atoms): 11 s on 4 vCPUs (AMD EPYC).", "The learned potential PET-OMat, screening and relaxations of candidate slabs, 5 runs (at most 128 atoms): from 60 s (1 face) to 5.8 min (14 faces) on 16 vCPUs, summing to 13 min.", "r²SCAN single point, 24 runs: from 16 s (48 atoms, 4 k-points, cell with vacuum) to 8.3 min (128 atoms, 30 k-points, cell with vacuum) on 16 vCPUs (AMD EPYC), summing to 30 min.", "r²SCAN single point, 9 runs: from 6 s (8 atoms, 60 k-points) to 19 s (32 atoms, 4 k-points, cell with vacuum) on 4 vCPUs, summing to 1.9 min.", "r²SCAN relaxation in a fixed cell, 4 runs (cell with vacuum): from 24 s (32 atoms, 6 k-points, 6 steps) to 87 s (80 atoms, 4 k-points, 8 steps) on 16 vCPUs (AMD EPYC), summing to 3.6 min.", "r²SCAN single point with band energies, 2 runs (cell with vacuum): 45 s (48 atoms, 9 k-points, bands at 20 k-points) and 2.5 min (80 atoms, 6 k-points, bands at 14 k-points) on 16 vCPUs (AMD EPYC).", "r²SCAN single point with band energies (8 atoms, 4×4×4 k-mesh, bands at 1 k-point): 8 s on 4 vCPUs (Intel Xeon).", "HSE06 single point with band energies (8 atoms, 4×4×4 k-mesh, bands at 1 k-point): 19 s on 16 vCPUs (AMD EPYC).", "HSE06 single point, 2 runs (4 k-points, cell with vacuum): 6.4 min (32 atoms) and 25 min (48 atoms) on 16 vCPUs.", "Together these used 22 vCPU-hours.", "These runs were for 8 cuts of its faces together."]}}